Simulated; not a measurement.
{"formula": "Ca2IrPdSn4", "space_group": "Amm2", "property": "Bader charges", "method": {"name": "r²SCAN, with Bader's analysis of the density", "program": "our DFT code", "known_error": "In our tests on over 100 crystals, our DFT code's and VASP's mean charges of an element differed by 0.01 e in the median, and by about 0.3 e at most, in perchlorates, where our DFT code's match a calculation with all the electrons."}, "notes": ["Sites are numbered by element in the order of the structure's list, and are given only where an element's atoms differ by 0.05 e or more.", "A Bader charge is not an oxidation state: in a salt it's usually smaller, and in an alloy it also counts how the atoms share the space.", "Our own script averages the atoms' charges, and gives any maximum of the density on a bond between two like atoms of a non-metal or metalloid to those atoms.", "Electrons between the atoms, as in an electride, count as an atom's unless the density has a maximum there.", "The values leave out spin–orbit coupling."], "values": {"mean_charges_e": {"Ca": 1.38, "Ir": -1.53, "Pd": -1.08, "Sn": -0.04}, "charges_of_unlike_sites_e": {"Sn1": 0.01, "Sn2": -0.09}, "mean_basin_volumes_Å3": {"Ca": 14.2, "Ir": 26.5, "Pd": 23.2, "Sn": 25.8}}, "structure": {"cell": {"a": 7.554, "b": 4.374, "c": 10.986}, "sites": [["Ca", "2a", 0, 0, 0], ["Ca", "2b", 0.5, 0, 0.1355], ["Ir", "2a", 0, 0, 0.2764], ["Pd", "2b", 0.5, 0, 0.8592], ["Sn", "4c", 0.2015, 0, 0.7129], ["Sn", "4c", 0.2936, 0, 0.4248]], "relaxed_in": "r²SCAN", "starting_structure": "a calculated one from the Open Quantum Materials Database"}, "ground_state": {"method": "r²SCAN", "program": "our DFT code", "energy_above_hull_meV_per_atom": 9, "magnetic_order": "none"}, "run_times": {"this_property": ["Our DFT code, r²SCAN single point with Bader charges (8 atoms, 540 k-points): 49 s on 4 vCPUs (AMD EPYC)."]}}